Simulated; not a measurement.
{"formula": "Ta2O5", "space_group": "Pbam", "property": "electric field gradients and quadrupole couplings", "method": {"name": "r²SCAN", "program": "dft", "known_error": "In our tests on 74 crystals, 83 quadrupole couplings of various elements lay typically 10% from the measured ones, and within 25% four times in five, though small ones can be far off."}, "notes": ["The gradients are for atoms at rest. Vzz is the tensor's principal value of largest size. A coupling is the size of eQVzz/h, for the isotope's tabulated quadrupole moment Q (Stone, IAEA, INDC(NDS)-0833, 2021). A site's number counts its element's sites in the structure's order.", "Spin–orbit coupling is left out, which can move the gradients at and beside Ta. In our tests it moved some heavy elements' by next to nothing, and Bi's in Bi₂Se₃ by over half.", "The remaining notes are on the crystal's structure and ground state.", "In a wide-gap oxide of Ti, V, Nb, Ta, Mo or W, the gap in r²SCAN is typically 0 to 15% below the measured edge of absorption, by our tests."], "caution": "Some of these results are doubtful; see the notes after them.", "structure": {"cell": {"a": 5.604, "b": 12.122, "c": 3.564}, "sites": [["Ta", "4g", 0.1473, 0.1424, 0], ["O", "2a", 0, 0, 0], ["O", "4g", 0.1173, 0.7718, 0], ["O", "4h", 0.2363, 0.6179, 0.5]], "relaxed_in": "r²SCAN", "starting_structure": "a calculated one from the Alexandria database"}, "values": {"sites": {"Ta": {"Vzz_1e21_V_per_m2": 28.8, "asymmetry": 0.1, "isotope": "181Ta", "quadrupole_coupling_size_MHz": 2204, "highest_NQR_line_MHz": 472}, "O1": {"Vzz_1e21_V_per_m2": 2.55, "asymmetry": 0.72, "Vzz_axis": "at 19° to its shortest bond (to Ta)", "isotope": "17O", "quadrupole_coupling_size_MHz": 1.58, "highest_NQR_line_MHz": 0.436}, "O2": {"Vzz_1e21_V_per_m2": 2.95, "asymmetry": 0.29, "Vzz_axis": "at 15° to its shortest bond (to Ta)", "isotope": "17O", "quadrupole_coupling_size_MHz": 1.82, "highest_NQR_line_MHz": 0.538}, "O3": {"Vzz_1e21_V_per_m2": 3.82, "asymmetry": 0.83, "Vzz_axis": "along c", "isotope": "17O", "quadrupole_coupling_size_MHz": 2.37, "highest_NQR_line_MHz": 0.644}}}, "ground_state": {"method": "r²SCAN", "program": "dft", "energy_above_hull_meV_per_atom": 114, "magnetic_order": "none"}, "notes_on_the_results": {"notes": ["By Löwdin's projections, O1's p orbital along the axis of Vzz holds 1.59 electrons, and the two across it 1.68 each on average; O2's p orbital along the axis of Vzz holds 1.57 electrons, and the two across it 1.67 each on average; O3's p orbital along the axis of Vzz holds 1.57 electrons, and the two across it 1.69 each on average. These counts move charge from anions to cations, so they compare only between sites with like neighbours, and to about 0.03 electron. In our tests an imbalance of under 0.2 electron followed the gradient poorly.", "Where the asymmetry is near 1, Vzz's sign and axis say little.", "The remaining notes are on the crystal's structure and ground state.", "The crystal lies 114 meV per atom above another structure of this formula, one built by analogy with a form of Nb₂O₅, in space group C2/c.", "Another structure of this formula, one from the Materials Project in space group C2/m, lies 101 meV per atom below the crystal."]}, "run_times": {"this_property": ["r²SCAN single point with electric field gradients (14 atoms, 160 k-points): 15 s on 4 vCPUs (AMD EPYC).", "r²SCAN single point (14 atoms, 160 k-points): 21 s on 4 vCPUs (AMD EPYC).", "Together these used 2.4 vCPU-minutes."]}}